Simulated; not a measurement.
{"formula": "Cs2Na2CeS4", "space_group": "C2/m", "property": "refractive index and optical absorption", "method": {"name": "r²SCAN+rVV10 by independent particles, moved to HSE06's gap, without excitons, local fields, phonons or spin–orbit coupling", "program": "dft", "known_error": "In our tests on 54 crystals with direct gaps over 1.2 eV, it missed the refractive index measured below the gap by 3% on average, while Abbe numbers were about a quarter too high, and absorption near the edge was often only half the measured."}, "notes": ["r²SCAN+rVV10 misplaces the f levels of Ce, so the transitions from or to them are unreliable.", "The onsets share the error of HSE06's gap. In our three tests on gaps that end in an empty f level, HSE06 without spin–orbit coupling lay 0 to 1.1 eV above the measured optical gap.", "Coordinates of k are in the reciprocal axes of the conventional cell.", "The remaining notes are on the crystal's structure and ground state.", "r²SCAN leaves the 4f electron of trivalent Ce at the Fermi level, which can make an insulator a metal. A partly filled 4f shell has several states in r²SCAN, and a calculation can end in one that is up to 0.1 eV per atom above the lowest.", "The gap in r²SCAN+rVV10 is typically 20 to 30% too narrow, by our tests."], "caution": "Some of these results are doubtful; see the notes after them.", "values": {"refractive_index_at_long_wavelengths": 2.13, "electronic_permittivity": 4.52, "refractive_index_at_589_nm": 2.34, "refractive_index_at_589_nm_by_polarisation": {"at 9° from c": 2.18, "nearly perpendicular to the bc plane": 2.38, "along b": 2.46}, "birefringence_at_long_wavelengths": 0.135, "birefringence_at_589_nm": 0.273, "abbe_number": null, "onset_of_direct_absorption_at_1_per_μm_eV": 2.42, "onset_above_band_gap_eV": 0.35, "onset_of_direct_absorption_at_10_per_μm_eV": 2.71, "direct_absorption_at_589_nm_per_μm": 0, "efficiency_of_an_ideal_solar_cell_0.5_μm_thick_by_direct_absorption_percent": 11.9}, "structure": {"cell": {"a": 15.926, "b": 4.331, "c": 7.988, "beta": 109.97}, "sites": [["Cs", "4i", 0.1368, 0, 0.5588], ["Na", "4i", 0.3207, 0, 0.0261], ["Ce", "2a", 0, 0, 0], ["S", "4i", 0.1823, 0, 0.1637], ["S", "4i", 0.4929, 0, 0.2205]], "relaxed_in": "r²SCAN+rVV10", "starting_structure": "a calculated one from the Alexandria database"}, "ground_state": {"method": "r²SCAN+rVV10", "program": "dft", "energy_above_hull_meV_per_atom": 35, "magnetic_order": "none"}, "notes_on_the_results": {"notes": ["Every transition is moved up by 1.07 eV, which makes the least direct gap 2.29 eV, as in HSE06. The band gap in HSE06 is 2.07 eV, and without phonons nothing is absorbed between the two.", "The transition across r²SCAN+rVV10's least direct gap, at the zone-boundary point k = (1, 0, −0.5), is forbidden or nearly so: its Kane energy 2|p|²/m is under 0.01 eV. The first transition at that point whose mean Kane energy is 1 eV or more lies 2.42 eV higher.", "Some polarisation reaches 1 per μm at 2.39 eV, and at 2.59 eV all of them do, a spread of 0.19 eV. The first polarisation lies along b and the last along c, 90° apart.", "Up to 9 eV, the mean ε₂, smoothed by 0.1 eV, has peaks of 3.6 at 2.9 eV, 3.4 at 4.3 eV, 4.4 at 5.9 eV and 5.4 at 7.0 eV.", "The mean index rises by 0.3695 from 656 to 486 nm, for an Abbe number of 3.6, which doesn't count, since the crystal absorbs at or near those wavelengths.", "Sunlight (AM1.5G) offers 13.1 mA/cm² above the band gap of 2.07 eV, of which a film 500 nm thick on a mirror, with no reflection at its front, absorbs 7.4 by direct transitions. With only the radiative loss of a perfect absorber with that gap, a film's efficiency would be 11.9%.", "Spin–orbit coupling, which is left out, narrows the least direct gap by 0.10 eV, and may move the onsets by as much.", "The remaining notes are on the crystal's structure and ground state.", "Its Ce comes out tetravalent, with no moment, which is doubtful in a compound without N, O, F or Cl: in our tests Ce was trivalent in all 30 such compounds that had a gap and a measured structure, though most of their formulas ask for that. So the real crystal, if it exists, may have moments on Ce, and then a narrower gap or none, whatever the method's usual error."]}, "run_times": {"this_property": ["HSE06 single point with band energies (9 atoms, 80 k-points, bands at 8 k-points): 2.3 min on 16 vCPUs (AMD EPYC).", "r²SCAN+rVV10 single point with independent-particle optics (9 atoms, 80 k-points, 95 bands, k·p interpolation between the k-points): 68 s on 4 vCPUs (Intel Xeon).", "r²SCAN+rVV10 single point with independent-particle optics (9 atoms, 80 k-points, 1 k-point for the optics, 27 empty bands): 65 s on 4 vCPUs (Intel Xeon).", "Together these used 45 vCPU-minutes."]}}